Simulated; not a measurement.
{"formula": "La2PtGa3", "space_group": "Fmmm", "property": "plasma frequency and Fermi velocity", "method": {"name": "r²SCAN", "program": "The DFT code and BoltzTraP2 26.3.1", "known_error": "In our tests on 28 metals, its plasma frequencies missed the measured ones by 13% in the median and were mostly too high, most of all in the magnets Fe and FeSn, at 1.7 and 2.6 times the measured."}, "notes": ["BoltzTraP2 interpolated the bands from 2293 irreducible k-points. The sums over the Fermi surface are at 300 K, without spin–orbit coupling. The plasma frequency is Drude's, unscreened. All electrons are taken to have one mean free path λ, which isn't calculated. Correlations that make electrons heavier are left out."], "structure": {"cell": {"a": 8.447, "b": 8.788, "c": 15.185}, "sites": [["La", "8f", 0.25, 0.25, 0.25], ["La", "8g", 0.2322, 0, 0], ["Pt", "8i", 0, 0, 0.1665], ["Ga", "8i", 0, 0, 0.3346], ["Ga", "16m", 0, 0.2446, 0.417]], "relaxed_in": "r²SCAN", "starting_structure": "a calculated one from the Alexandria database"}, "values": {"plasma_frequency_eV": 2.98, "rms_fermi_velocity_1e5_m_per_s": 3.06, "resistivity_times_mean_free_path_1e-16_ohm_m2": 20.0, "lowest_plasma_frequency_eV": 2.93, "highest_plasma_frequency_eV": 3.05, "resistivity_times_mean_free_path_along_best_axis_1e-16_ohm_m2": 18.6, "resistivity_times_mean_free_path_along_worst_axis_1e-16_ohm_m2": 22.8}, "ground_state": {"method": "r²SCAN", "program": "dft", "energy_above_hull_meV_per_atom": 44, "magnetic_order": "none"}, "notes_on_the_results": {"notes": ["The plasma frequency is 3.05 eV along b, 2.95 along c and 2.93 along a, with a root mean square of 2.98. On their own k-mesh, these sums have 0.85 states per eV and atom at the Fermi level.", "The resistivity times λ is 18.6 × 10⁻¹⁶ Ω m² along b, 19.2 along a and 22.8 along c, with a harmonic mean of 20.0."]}, "run_times": {"this_property": ["r²SCAN single point with band energies, 10 runs (12 atoms, 189 k-points): from 9 s (bands at 54 k-points) to 74 s (bands at 1,147 k-points) on 16 vCPUs (AMD EPYC), summing to 6.4 min.", "BoltzTraP2, band interpolation and Boltzmann transport, 5 runs (12 atoms, 8 bands): from 3 s (54 irreducible k-points) to 29 s (2,293 irreducible k-points) on 4 vCPUs (AMD EPYC), summing to 49 s.", "Together these used 1.8 vCPU-hours."]}}